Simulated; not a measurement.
{"formula": "SrAlPuO6", "space_group": "P-31c", "property": "effective masses", "method": {"name": "r²SCAN without spin–orbit coupling or phonons, as the bare bands' conductivity masses, averaged over each edge's carriers at 300 K", "program": "The DFT code and BoltzTraP2 26.3.1"}, "notes": ["A carrier's mass is the harmonic mean over directions.", "The distance to the next band is the least at one k-point, among the states within 0.1 eV of the edge.", "A density-of-states mass is that of one band with both spins which would hold as many carriers.", "The moments are held in their order, which a real crystal may have lost at 300 K. Another order, even of nearly the same energy, can halve or double a heavy mass.", "In reality an actinide's 5f bands are much changed by spin–orbit coupling and by correlation, which are left out, so the figures for any edge that is made of them are only a rough guide.", "Coordinates of k are in the reciprocal axes of the conventional cell.", "The remaining notes are on the crystal's structure and ground state.", "A partly filled 5f shell has several states in r²SCAN, and a calculation can end in one that is up to 0.1 eV per atom above the lowest, with another gap and another ranking of the magnetic orders.", "r²SCAN puts the filled 5f levels of plutonium too high and the empty ones too low, so the real gap may be much wider than r²SCAN's, as it was by 1.5 to 2 eV in our tests of three dioxides.", "With spin–orbit coupling a gap in r²SCAN is usually too narrow, so it needn't be nearer the real one than the gap without.", "r²SCAN can choose the wrong magnetic order, or give one to a crystal that really has none."], "caution": "Some of these results are doubtful; see the notes after them.", "values": {"electron_mass_mₑ": 15, "electron_masses_by_direction_mₑ": {"in the ab plane": 11, "along c": 45}, "electron_density_of_states_mass_mₑ": 17, "effective_density_of_conduction_states_at_300_K_per_cm3": 1.7e+21, "conduction_bottom_at": "near k = (0.35, −0.16, 0.03)", "distance_to_the_next_conduction_band_of_its_spin_eV": 0.0, "distance_to_the_conduction_bottom_of_the_other_spin_eV": 0.22, "hole_mass_mₑ": 3.0, "hole_masses_by_direction_mₑ": {"in the ab plane": 4.3, "along c": 1.9}, "hole_density_of_states_mass_mₑ": 1.9, "effective_density_of_valence_states_at_300_K_per_cm3": 6.7e+19, "valence_top_at": "Γ", "distance_to_the_next_valence_band_of_its_spin_eV": 0.14, "distance_to_the_valence_top_of_the_other_spin_eV": 0.12}, "structure": {"cell": {"a": 5.186, "c": 10.818}, "sites": [["Sr", "2b", 0, 0, 0], ["Al", "2c", "1/3", "2/3", 0.25], ["Pu", "2d", "2/3", "1/3", 0.25], ["O", "12i", 0.0119, 0.3764, 0.151]], "relaxed_in": "r²SCAN", "starting_structure": "a calculated one from the Alexandria database"}, "ground_state": {"method": "r²SCAN", "program": "dft", "energy_above_hull_meV_per_atom": 110, "magnetic_order": "ferromagnetic", "kind_of_order_is_decided_in_this_method": false}, "notes_on_the_results": {"notes": ["The remaining notes are on the crystal's structure and ground state.", "The ground state's moments on plutonium are the spins alone, without the orbital moments that spin–orbit coupling brings. The real moments on plutonium, and their order, may be quite different, or they may vanish.", "The magnetic order is undecided, since the lowest states are too close to rank with confidence.", "The gap depends on the order: in r²SCAN and on the same k-points, another state, with opposed spins and no net moment, has a gap that is 0.09 eV wider."], "on_the_method": {"known_error": "We have no test on magnets or on bands as narrow as its electrons' and holes', whose masses depend strongly on the functional, and whose real carriers often hop as small polarons."}}, "run_times": {"this_property": ["r²SCAN single point with band energies, 6 runs (18 atoms, 256 k-points, spin-polarised): from 15 s (bands at 1 k-point) to 1.7 min (bands at 320 k-points) on 16 vCPUs (Intel Xeon), summing to 5.2 min.", "BoltzTraP2, band interpolation and Boltzmann transport (18 atoms, 23 bands, 202 irreducible k-points): 10 s on 4 vCPUs (AMD EPYC).", "Together these used 84 vCPU-minutes."]}}